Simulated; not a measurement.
{"reaction": "WOF4(CO) → WOF4 + CO", "what": "Loss of CO from carbonyltetrafluorooxotungsten as a neutral molecule, in the gas", "ligands": {"CO": "carbonyl"}, "about": "Each species is calculated as one uncharged molecule in vacuum, in its lowest form found, whatever its form in a real solid, liquid or vapour. Molecules are chosen to fill series, and some have never been made.", "series": ["Loss of L from WOF4L as a neutral molecule, in the gas"], "method": {"program": "The DFT code, in Gaussian basis sets, with all electrons and scalar relativity (X2C).", "structures": "Shapes, conformers and spins were searched with the learned potential OrbMol-v2. The lowest few of each spin were then relaxed in PBE0-D3(BJ), which also gave the harmonic vibrations. That used x2c-TZVPPall on C and H, and the energies' basis on other atoms.", "energies": "Single points on those structures, each with a search for lower electronic states, in x2c-TZVPPall (quadruple zeta from K on) with added diffuse functions, and with no counterpoise correction. Open shells are unrestricted, and so is a singlet where that lowers it. Each species has the spin that is lowest in ωB97M-V, which is the main method. ωB97M(2) is a double hybrid.", "CCSD(T)": "On restricted Hartree–Fock orbitals, in x2c-TZVPPall, plus MP2's change on going to x2c-QZVPPall with added diffuse functions. Hf to Hg instead have cc-pwCVTZ-PP and cc-pwCVQZ-PP, with core potentials. The valence is correlated, with any shells just under it, and the rest is frozen. It isn't extrapolated to a complete basis.", "thermal_terms": "An ideal gas at 1 bar, of rigid rotors with PBE0-D3(BJ)'s unscaled harmonic vibrations. The entropy of modes under about 100 cm⁻¹ is damped by Grimme's formula. Only one conformer counts, so entropies and free energies of floppy molecules are rough. All the methods share these terms, and the spin–orbit shift.", "charges_and_bond_orders": "Intrinsic charges and spin populations come from the DFT code's own form of intrinsic atomic orbitals, and bond orders are Wiberg–Mayer indices in similar orbitals.", "spin_orbit_coupling": "Its shift is that of self-consistent two-component PBE0, in a triple-zeta basis with spin–orbit core potentials on heavy atoms. A light degenerate radical has its first-order lowering instead, and a free F, Cl or Br atom has its hydride's shift plus that lowering (an atom's from the DFT code's built-in PBE atom)."}, "check_against_measurements": "On 25 measured binding enthalpies of neutral ligands (mostly CO on transition metals, and amines and ethers on group 13), ωB97M-V is off by a mean of 13 kJ/mol (12%), and misses the marks that were set beforehand. Its changes between like molecules are 52% off, and 23 of the 27 clear ones have the right sign. The other methods' mean errors are PBE0-D3(BJ) 14% (a miss), r²SCAN-D4 17% (a miss), ωB97M(2) 27% (a miss), CCSD(T) 9.9% on 18. CCSD(T)'s leaves out 2 cases with a free Cu atom or opposed spins, withheld by a rule made after this check showed that such values can be far off.", "check_of_the_search": "Of 139 random reactions that were searched again, with 2.5 times the effort and other random starts, 0 of 263 species and 2 of 32 saddles came out over 4 kJ/mol lower. The largest fall in a barrier was 41 kJ/mol (13%). The reaction enthalpies moved by a mean of 0.1 kJ/mol (0.04%). That leaves out 1 whose repeat hadn't ended.", "products_less_reactants": {"enthalpy_at_298_K_kJ_per_mol": {"ωB97M-V": 30.4, "PBE0-D3(BJ)": 30.2, "r²SCAN-D4": 31.1, "ωB97M(2)": 34.6, "CCSD(T)": 31.6}, "agreement": "The 5 values agree on its sign. They span 4 kJ/mol, or 14% of ωB97M-V's.", "its_parts_kJ_per_mol": {"ωB97M-V electronic energy": 35.2, "spin–orbit shift": -0.2, "PBE0-D3(BJ) zero-point energy": -4.8, "heating to 298 K": 0.3}, "PBE0-D3(BJ)_entropy_at_298_K_J_per_mol_K": 135, "ωB97M-V_Gibbs_energy_at_1_bar_kJ_per_mol": {"298 K": -10, "500 K": -38, "700 K": -66}, "D3(BJ)_dispersion's_part_of_PBE0's_value_kJ_per_mol": 6.3}, "the_broken_bond_in_PBE0-D3(BJ)": {"ligand": "CO", "distances_Å": {"W–C": 2.705}, "bond_order": 0.15, "relaxed_force_constant_N_per_m": 27, "ligand's_intrinsic_charge_e": 0.08, "ligand's_Bader_charge_e": 0.06, "electronic_energy_to_part_the_unrelaxed_fragments_kJ_per_mol": 39, "their_relaxation_afterwards_kJ_per_mol": {"the rest": -4, "the ligand": 0}}, "ceilings_on_the_rate": {"method": "A rough ceiling, as no path was searched: the equilibrium constant, times the rate at which the two products would rejoin if every collision of hard spheres 5 Å across did so, and at most kT/h. A barrier to rejoining, a change of spin or the need to line up makes the real rate lower, perhaps by powers of ten. It's the forward rate alone, in the high-pressure limit, so a small molecule at a reactor's pressure can be far slower, and a surface far faster. The rates aren't checked against measurements, and an error of 10 kJ/mol changes one 8-fold at 300 °C. The methods share their entropies, whose error can be tenfold too, and isn't in the spread.", "200 °C": "In every method it's at the cap that kT/h sets, 10^13.0 per s, so the energies don't limit it.", "300 °C": "In every method it's at the cap that kT/h sets, 10^13.1 per s, so the energies don't limit it.", "400 °C": "In every method it's at the cap that kT/h sets, 10^13.1 per s, so the energies don't limit it."}, "species": [{"species": "WOF4(CO)", "name": "carbonyltetrafluorooxotungsten", "formula": "CF4O2W", "spin": "singlet", "starts_relaxed": {"by the learned potential": 32, "by DFT, until clearly higher": 4}, "in_PBE0-D3(BJ)": {"bonds_to_the_centre": [{"ligand": "O", "count": 1, "distances_Å": {"W–O": 1.667}, "bond_order": 1.95, "relaxed_force_constant_N_per_m": 1035, "ligand's_intrinsic_charge_e": -0.47}, {"ligand": "F", "count": 4, "distances_Å": {"W–F": 1.851}, "bond_order": 0.74, "relaxed_force_constant_N_per_m": 464, "ligand's_intrinsic_charge_e": -0.46}, {"ligand": "CO", "count": 1, "distances_Å": {"W–C": 2.705}, "bond_order": 0.15, "relaxed_force_constant_N_per_m": 27, "ligand's_intrinsic_charge_e": 0.08}], "angles_degrees": {"C–W–F": [77], "C–W–O": [180], "F–W–F": [87, 154], "F–W–O": [103]}, "centre's_charge_e": {"intrinsic": 2.24, "Bader": 3.29}, "dipole_moment_D": 2.17, "highest_filled_level_eV": -11.29, "orbital_gap_eV": 7.67, "zero_point_energy_kJ_per_mol": 52.2, "entropy_at_298_K_J_per_mol_K": 403, "strongest_harmonic_infrared_bands_[cm⁻¹,km/mol]": [[210, 34], [687, 448], [728, 36], [1101, 157], [2296, 73]], "atoms_Å": "W 0.000 0.000 0.000; O -0.434 1.072 -1.200; F 0.175 1.089 1.486; F -1.632 -0.527 0.697; F 1.848 -0.003 -0.099; F 0.041 -1.623 -0.889; C 0.706 -1.740 1.946; O 0.997 -2.456 2.753"}}, {"species": "WOF4", "name": "tetrafluorooxotungsten", "formula": "F4OW", "spin": "singlet", "starts_relaxed": {"by the learned potential": 16, "by DFT, until clearly higher": 3}, "in_PBE0-D3(BJ)": {"bonds_to_the_centre": [{"ligand": "O", "count": 1, "distances_Å": {"W–O": 1.666}, "bond_order": 1.96, "relaxed_force_constant_N_per_m": 1038, "ligand's_intrinsic_charge_e": -0.49}, {"ligand": "F", "count": 4, "distances_Å": {"W–F": 1.843}, "bond_order": 0.77, "relaxed_force_constant_N_per_m": 486, "ligand's_intrinsic_charge_e": -0.45}], "angles_degrees": {"F–W–F": [86, 149], "F–W–O": [105]}, "centre's_charge_e": {"intrinsic": 2.3, "Bader": 3.28}, "dipole_moment_D": 0.4, "highest_filled_level_eV": -11.69, "orbital_gap_eV": 7.7, "zero_point_energy_kJ_per_mol": 34.0, "entropy_at_298_K_J_per_mol_K": 340, "strongest_harmonic_infrared_bands_[cm⁻¹,km/mol]": [[239, 43], [302, 13], [705, 451], [744, 46], [1106, 109]], "atoms_Å": "W 0.000 0.000 0.000; O -1.034 -1.286 0.222; F -0.773 1.410 0.900; F 1.381 -0.655 -1.030; F -0.579 0.834 -1.538; F 1.187 -0.078 1.408"}}, {"species": "CO", "name": "carbon monoxide", "formula": "CO", "smiles": "[C-]#[O+]", "spin": "singlet"}], "run_times": ["search over shapes, conformers and spins, with the learned potential OrbMol-v2, 3 runs (2 to 8 atoms): 11 to 43 s each on 4 vCPUs (AMD EPYC, Intel Xeon).", "PBE0-D3(BJ) relaxations and vibrations, in the DFT code (8 atoms): 503 s on 8 vCPUs (AMD EPYC).", "single points in four functionals, with PBE0's charges and bond orders, in the DFT code (8 atoms): 97 s on 8 vCPUs (AMD EPYC).", "PBE0-D3(BJ) relaxations and vibrations, in the DFT code, 2 runs (2 to 6 atoms): 6 to 369 s each on 4 vCPUs (AMD EPYC).", "single points in four functionals, with PBE0's charges and bond orders, in the DFT code, 2 runs (2 to 6 atoms): 9 to 45 s each on 4 vCPUs (AMD EPYC).", "PBE0 single points without and with spin–orbit coupling, in the DFT code, 3 runs (2 to 8 atoms): 3 to 16 s each on 4 vCPUs (AMD EPYC).", "CCSD(T) in a triple-zeta basis, and MP2 in a quadruple-zeta one, in the DFT code, 2 runs (6 to 8 atoms): 30 to 155 s each on 16 vCPUs (AMD EPYC).", "CCSD(T) in a triple-zeta basis, and MP2 in a quadruple-zeta one, in the DFT code (2 atoms): 3 s on 4 vCPUs (AMD EPYC).", "PBE0-D3(BJ) single points of the two unrelaxed fragments, in the DFT code (6 atoms): 14 s on 4 vCPUs (AMD EPYC)."]}